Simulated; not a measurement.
{"formula": "Ca2AgAuSb2", "space_group": "Pm", "property": "electric field gradients and quadrupole couplings", "method": {"name": "r²SCAN+rVV10", "program": "dft", "known_error": "These runs use's own PAW data, which differ from the ground state's."}, "notes": ["The gradients are for atoms at rest. Vzz is the tensor's principal value of largest size. A coupling is the size of eQVzz/h, for the isotope's tabulated quadrupole moment Q (Stone, IAEA, INDC(NDS)-0833, 2021). A site's number counts its element's sites in the structure's order.", "Spin–orbit coupling is left out, which can move the gradients at and beside Au and Sb. In our tests it moved some heavy elements' by next to nothing, and Bi's in Bi₂Se₃ by over half."], "caution": "Some of these results are doubtful; see the notes after them.", "values": {"sites": {"Ca1": {"Vzz_1e21_V_per_m2": -0.79, "asymmetry": 0.89, "isotope": "43Ca", "quadrupole_coupling_size_MHz": 0.776, "highest_NQR_line_MHz": 0.152}, "Ca2": {"Vzz_1e21_V_per_m2": 0.73, "asymmetry": 0.1, "isotope": "43Ca", "quadrupole_coupling_size_MHz": 0.718, "highest_NQR_line_MHz": 0.154}, "Ca3": {"Vzz_1e21_V_per_m2": 0.64, "asymmetry": 0.03, "isotope": "43Ca", "quadrupole_coupling_size_MHz": 0.635, "highest_NQR_line_MHz": 0.136}, "Ca4": {"Vzz_1e21_V_per_m2": 0.03}, "Ca5": {"Vzz_1e21_V_per_m2": -0.76, "asymmetry": 0.08, "isotope": "43Ca", "quadrupole_coupling_size_MHz": 0.75, "highest_NQR_line_MHz": 0.161}, "Ca6": {"Vzz_1e21_V_per_m2": 0.77, "asymmetry": 1.0, "isotope": "43Ca", "quadrupole_coupling_size_MHz": 0.764, "highest_NQR_line_MHz": 0.146}, "Ca7": {"Vzz_1e21_V_per_m2": -0.76, "asymmetry": 0.95, "isotope": "43Ca", "quadrupole_coupling_size_MHz": 0.747, "highest_NQR_line_MHz": 0.145}, "Ca8": {"Vzz_1e21_V_per_m2": 0.66, "asymmetry": 0.04, "isotope": "43Ca", "quadrupole_coupling_size_MHz": 0.651, "highest_NQR_line_MHz": 0.14}, "Ag1": {"Vzz_1e21_V_per_m2": 0.15, "asymmetry": 0.61}, "Ag2": {"Vzz_1e21_V_per_m2": 0.18, "asymmetry": 0.28}, "Ag3": {"Vzz_1e21_V_per_m2": -0.14, "asymmetry": 0.78}, "Ag4": {"Vzz_1e21_V_per_m2": 0.63, "asymmetry": 0.2}, "Au1": {"Vzz_1e21_V_per_m2": 1.3, "asymmetry": 0.62, "Vzz_axis": "along c", "isotope": "197Au", "quadrupole_coupling_size_MHz": 17.2, "highest_NQR_line_MHz": 9.14}, "Au2": {"Vzz_1e21_V_per_m2": 0.98, "asymmetry": 0.53, "Vzz_axis": "along its bonds to Ca and Sb", "isotope": "197Au", "quadrupole_coupling_size_MHz": 12.9, "highest_NQR_line_MHz": 6.76}, "Au3": {"Vzz_1e21_V_per_m2": -1.91, "asymmetry": 0.13, "Vzz_axis": "along its bonds to Ca and Sb", "isotope": "197Au", "quadrupole_coupling_size_MHz": 25.2, "highest_NQR_line_MHz": 12.6}, "Au4": {"Vzz_1e21_V_per_m2": 1.02, "asymmetry": 0.9, "Vzz_axis": "along its bonds to Ca and Sb", "isotope": "197Au", "quadrupole_coupling_size_MHz": 13.5, "highest_NQR_line_MHz": 7.62}, "Sb1": {"Vzz_1e21_V_per_m2": 5.91, "asymmetry": 0.05, "isotope": "121Sb", "quadrupole_coupling_size_MHz": 77.6, "highest_NQR_line_MHz": 23.3}, "Sb2": {"Vzz_1e21_V_per_m2": 6.52, "asymmetry": 0.92, "isotope": "121Sb", "quadrupole_coupling_size_MHz": 85.6, "highest_NQR_line_MHz": 23.0}, "Sb3": {"Vzz_1e21_V_per_m2": -6.5, "asymmetry": 0.87, "isotope": "121Sb", "quadrupole_coupling_size_MHz": 85.4, "highest_NQR_line_MHz": 23.1}, "Sb4": {"Vzz_1e21_V_per_m2": -6.57, "asymmetry": 0.02, "isotope": "121Sb", "quadrupole_coupling_size_MHz": 86.3, "highest_NQR_line_MHz": 25.9}, "Sb5": {"Vzz_1e21_V_per_m2": -6.33, "asymmetry": 1.0, "isotope": "121Sb", "quadrupole_coupling_size_MHz": 83.1, "highest_NQR_line_MHz": 22.0}, "Sb6": {"Vzz_1e21_V_per_m2": -0.54, "asymmetry": 0.44, "isotope": "121Sb", "quadrupole_coupling_size_MHz": 7.07, "highest_NQR_line_MHz": 2.05}, "Sb7": {"Vzz_1e21_V_per_m2": 6.14, "asymmetry": 0.06, "isotope": "121Sb", "quadrupole_coupling_size_MHz": 80.6, "highest_NQR_line_MHz": 24.2}, "Sb8": {"Vzz_1e21_V_per_m2": 5.99, "asymmetry": 0.19, "isotope": "121Sb", "quadrupole_coupling_size_MHz": 78.6, "highest_NQR_line_MHz": 23.4}}}, "structure": {"cell": {"a": 8.261, "b": 4.768, "c": 15.818, "beta": 100.03}, "sites": [["Ca", "1a", 0, 0, 0], ["Ca", "1a", 0.2485, 0, 0.7498], ["Ca", "1a", 0.4979, 0, 0.4986], ["Ca", "1a", 0.7486, 0, 0.2493], ["Ca", "1b", 0.246, 0.5, 0.2484], ["Ca", "1b", 0.4951, 0.5, 0.9969], ["Ca", "1b", 0.7462, 0.5, 0.7486], ["Ca", "1b", 0.9968, 0.5, 0.4995], ["Ag", "1a", 0.4346, 0, 0.3109], ["Ag", "1a", 0.6842, 0, 0.0609], ["Ag", "1a", 0.9349, 0, 0.8116], ["Ag", "1b", 0.9352, 0.5, 0.312], ["Au", "1a", 0.1867, 0, 0.5631], ["Au", "1b", 0.1866, 0.5, 0.0615], ["Au", "1b", 0.4344, 0.5, 0.8096], ["Au", "1b", 0.6839, 0.5, 0.5624], ["Sb", "1a", 0.1227, 0, 0.3744], ["Sb", "1a", 0.373, 0, 0.1238], ["Sb", "1a", 0.6225, 0, 0.8735], ["Sb", "1a", 0.8726, 0, 0.6239], ["Sb", "1b", 0.1221, 0.5, 0.8739], ["Sb", "1b", 0.3721, 0.5, 0.6237], ["Sb", "1b", 0.6221, 0.5, 0.3736], ["Sb", "1b", 0.8719, 0.5, 0.1237]], "relaxed_in": "r²SCAN+rVV10", "starting_structure": "a calculated one from the Open Quantum Materials Database"}, "ground_state": {"method": "r²SCAN+rVV10", "program": "dft", "energy_above_hull_meV_per_atom": 43, "magnetic_order": "none"}, "notes_on_the_results": {"notes": ["By Löwdin's projections in the DFT code, Au1's d orbitals hold 9.67 electrons, and dxy + dx²−y² − (dxz + dyz)/2 − dz² is 0.00, with z along the axis of Vzz; Au3's d orbitals hold 9.66 electrons, and dxy + dx²−y² − (dxz + dyz)/2 − dz² is 0.00, with z along the axis of Vzz; Au4's d orbitals hold 9.67 electrons, and dxy + dx²−y² − (dxz + dyz)/2 − dz² is 0.00, with z along the axis of Vzz. These counts move charge from anions to cations, so they compare only between sites with like neighbours, and to about 0.03 electron. A positive imbalance makes Vzz more positive, but uneven p orbitals, which aren't counted, often outweigh it.", "The gradient at Au1, Au2, Au3 and Au4 is less sure than the known error says. Those of linear gold(I) were 11 to 38% too small, and those of square-planar gold(III) up to 1.9 mm/s off, most of all where the measured one is near zero.", "At Ca1, Ca2, Ca3, Ca4, Ca5, Ca6, Ca7, Ca8, Ag1, Ag2, Ag3, Ag4, Sb1, Sb2, Sb3, Sb4, Sb5, Sb6, Sb7 and Sb8, a coarser mesh of k-points may change the gradient by up to a quarter, or by 0.04 × 10²¹ V/m² where it is small.", "At Ca4 the asymmetry comes out as 0.91, and 43Ca's coupling and highest NQR line as 0.03 and 0.006 MHz. Only Vzz is given as a value, and it shows only that the gradient is near zero, since in a metal so small a one may be mostly the k-mesh's noise.", "Where the asymmetry is near 1, Vzz's sign and axis say little.", "The remaining notes are on the crystal's structure and ground state.", "The ground state's bands, in r²SCAN+rVV10, touch or overlap only slightly, and that functional can close a real gap."]}, "run_times": {"this_property": ["r²SCAN+rVV10 single point with electric field gradients (24 atoms, 324 k-points): 3.5 min on 16 vCPUs (Intel Xeon).", "r²SCAN+rVV10 single point with electric field gradients on a coarser k-mesh as a check (24 atoms, 162 k-points): 2.2 min on 16 vCPUs (Intel Xeon).", "r²SCAN+rVV10 single point (24 atoms, 162 k-points): 2.1 min on 16 vCPUs (AMD EPYC).", "Together these used 2.1 vCPU-hours."]}}